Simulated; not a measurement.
{"formula": "TiNb", "space_group": "P2_1/m", "property": "relaxed structure and formation energy", "method": {"name": "r²SCAN", "program": "dft", "known_error": "On alloys and other crystals with few anions or none in our tests, it missed measured formation enthalpies by 0.05 eV per atom and volumes by 1.5% on average. Its competing phases and elements may have used one too. Put on one zero, their energies agreed within 0.13 meV per atom in nine of ten, but about one magnetic run in fifty ended in another state."}, "notes": ["The hull is built from a list of measured and predicted phases of these elements, in the same method. Most of those were relaxed by a learned potential and then loosely by DFT, which in a few left the potential's cell as it was.", "In our tests the cohesive energies of 22 transition metals missed by 0.4 eV per atom on average, and a compound carries its elements' errors in proportion.", "The states at the Fermi level are averaged over about 0.1 eV.", "A label such as Ti1 counts that element's sites, in the structure's order.", "The formation energy is relative to ω-Ti (lower in r²SCAN than its usual form) and bcc Nb."], "caution": "Some of these results are doubtful; see the notes after them.", "values": {"formation_energy_eV_per_atom": 0.048, "energy_above_hull_meV_per_atom": 48, "cohesive_energy_eV_per_atom": 5.51, "band_gap_eV": 0.0, "states_at_fermi_level_per_eV_per_atom": 1.43, "unenhanced_sommerfeld_coefficient_mJ_per_K2_per_mol_of_atoms": 3.36, "density_g_per_cm3": 6.65, "volume_Å3_per_atom": 17.57, "magnetic_order": "antiferromagnetic", "kind_of_order_is_decided_in_this_method": false, "net_moment_μB_per_formula_unit": 0.0, "dimensions_of_bonding": 3, "is_polar": false, "nearest_neighbours_Å": {"Ti–Nb": 2.78, "Nb–Nb": 2.8}, "neighbours": {"Ti1": "7 Nb (4 at 2.80 to 2.89 and 3 at 3.34 to 3.38 Å) and 7 Ti at 2.85 to 3.17 Å", "Ti2": "7 Nb (3 at 2.81 to 2.82 and 4 at 3.19 to 3.37 Å) and 7 Ti at 2.85 to 3.15 Å", "Ti3": "10 Nb (5 at 2.78 to 2.86 and 5 at 3.21 to 3.30 Å) and 4 Ti (1 at 2.88, 2 at 2.89 and 1 at 3.15 Å)", "Nb1": "9 Ti (5 at 2.78 to 2.80 and 4 at 3.29 to 3.37 Å) and 5 Nb (3 at 2.80 to 2.90 and 2 at 3.35 Å)", "Nb2": "8 Nb (5 at 2.80 to 2.87 and 3 at 3.28 to 3.35 Å) and 6 Ti at 2.84 to 3.21 Å", "Nb3": "5 Nb (3 at 2.80, 1 at 2.90 and 1 at 3.28 Å) and 9 Ti (4 at 2.81 to 2.82 and 5 at 3.30 to 3.38 Å)"}, "lowest_mixture_of_other_formulas": [{"formula": "Nb", "share_of_atoms": 0.5}, {"formula": "Ti", "share_of_atoms": 0.5}], "energy_above_that_mixture_meV_per_atom": 48}, "measured": ["Measured on Ti0.5Nb0.5 (alloy, Im-3m): Sommerfeld coefficient 10.76 mJ/(K²·mol of atoms) (normal state, low-temperature specific heat).", "Measured on Ti0.5Nb0.5 (alloy, Im-3m): Sommerfeld coefficient 10.66 mJ/(K²·mol of atoms) (normal state, low-temperature specific heat).", "Measured on Ti0.5Nb0.5 (alloy, Im-3m): Sommerfeld coefficient 10.76 mJ/(K²·mol of atoms) (low-temperature specific heat)."], "structure": {"cell": {"a": 5.703, "b": 4.609, "c": 8.518, "beta": 109.69}, "sites": [["Ti", "2e", 0.1043, 0.25, 0.4144], ["Ti", "2e", 0.6063, 0.25, 0.4173], ["Ti", "2e", 0.6366, 0.25, 0.0862], ["Nb", "2e", 0.1358, 0.25, 0.7501], ["Nb", "2e", 0.1361, 0.25, 0.0824], ["Nb", "2e", 0.6285, 0.25, 0.7529]], "relaxed_in": "r²SCAN", "before_relaxation": {"source": "a calculated one from the Open Quantum Materials Database", "space_group": "P2_1/m", "cell": {"a": 5.727, "b": 4.615, "c": 8.457, "beta": 109.66}, "sites": [["Ti", "2e", 0.1043, 0.25, 0.415], ["Ti", "2e", 0.6071, 0.25, 0.4175], ["Ti", "2e", 0.6367, 0.25, 0.0855], ["Nb", "2e", 0.1362, 0.25, 0.7495], ["Nb", "2e", 0.1374, 0.25, 0.0838], ["Nb", "2e", 0.6278, 0.25, 0.7498]]}}, "notes_on_the_results": {"notes": ["DFT reaches this structure both by itself and after a learned potential has taken the relaxation's first steps. No distortion of lower symmetry was looked for, except any that an order of spins or orbitals brings, so the crystal may be unstable against one.", "Another structure of this formula, one from OQMD in space group P2_1/m too but with its atoms arranged differently, lies 8 meV per atom below the crystal. That structure has a formation energy of 0.040 eV per atom and 17.6 Å³ per atom, and is listed with 12 atoms in its primitive cell. On its own mesh of k-points, that structure's gap is zero in r²SCAN.", "The magnetic order is undecided, since the lowest states are too close to rank with confidence. DFT often gives a metal weak moments that the real one lacks, so this one's may not be real."]}, "run_times": {"relaxation_and_ground_state": ["The learned potential PET-MAD, first guess at the structure, which DFT may not use (12 atoms): 13 s on 4 vCPUs (AMD EPYC).", "r²SCAN single point, 4 runs (12 atoms): from 17 s (168 k-points, light settings) to 30 s (54 k-points, spin-polarised) on 4 vCPUs (AMD EPYC), summing to 1.7 min.", "r²SCAN single point, 13 runs (12 atoms): from 12 s (168 k-points, spin-polarised, light settings) to 1.9 min (420 k-points, spin-polarised) on 16 vCPUs, summing to 6.7 min.", "r²SCAN relaxation, 7 runs (12 atoms): from 7 s (72 k-points, 4 steps) to 4.0 min (420 k-points, spin-polarised, 7 steps) on 16 vCPUs (AMD EPYC), summing to 7.3 min.", "r²SCAN single point with band energies (12 atoms, 420 k-points, bands at 276 k-points, spin-polarised): 2.6 min on 16 vCPUs (AMD EPYC).", "Together these used 4.6 vCPU-hours."]}}